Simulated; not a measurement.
{"formula": "LiReF6", "space_group": "R-3", "property": "relaxed structure and formation energy", "method": {"name": "r²SCAN", "program": "dft", "known_error": "On oxides and halides in our tests, it missed measured formation enthalpies by 0.07 eV per atom and volumes by 1% on average. Its competing phases and elements may have used any of our builds. Put on one zero, their energies agreed within 0.13 meV per atom in nine of ten, but about one magnetic run in fifty ended in another state."}, "notes": ["The values with spin–orbit coupling rest on a further run, with no atom moved and the spins started along c. All the others leave it out.", "The hull is built from a list of measured and predicted phases of these elements, in the same method. Most of those were relaxed by a learned potential and then loosely by DFT, which in a few left the potential's cell as it was.", "In our tests the cohesive energies of 22 transition metals missed by 0.4 eV per atom on average, and a compound carries its elements' errors in proportion.", "The formation energy is relative to bcc Li, hcp Re and F₂ molecules.", "Our list of phases has no other structure of this formula, so none was compared.", "With spin–orbit coupling a gap in r²SCAN is usually too narrow, so it needn't be nearer the real one than the gap without.", "The magnetic orders were compared without spin–orbit coupling, which is strong on Re, and can change which is lowest.", "r²SCAN can choose the wrong magnetic order, or give one to a crystal that really has none."], "caution": "Some of these results are doubtful; see the notes after them.", "structure": {"cell": {"a": 5.045, "c": 13.748}, "sites": [["Li", "3a", 0, 0, 0], ["Re", "3b", 0, 0, 0.5], ["F", "18f", 0.0135, 0.3868, 0.2483]], "relaxed_in": "r²SCAN", "before_relaxation": {"source": "a calculated one, made by putting other elements into a structure from the Materials Project or the Crystallography Open Database and relaxing it with the learned potential PET-OMat", "space_group": "R-3", "cell": {"a": 5.471, "c": 13.736}, "sites": [["Li", "3a", 0, 0, 0], ["Re", "3b", 0, 0, 0.5], ["F", "18f", 0.0123, 0.4401, 0.2472]]}}, "values": {"formation_energy_eV_per_atom": -2.602, "energy_above_hull_meV_per_atom": 0, "cohesive_energy_eV_per_atom": 4.4, "band_gap_eV": 0.39, "gap_is_direct": false, "least_direct_gap_eV": 0.51, "density_g_per_cm3": 5.05, "volume_Å3_per_atom": 12.63, "magnetic_order": "ferromagnetic", "kind_of_order_is_decided_in_this_method": false, "net_moment_μB_per_formula_unit": 2.0, "formation_energy_with_spin_orbit_eV_per_atom": -2.593, "band_gap_with_spin_orbit_eV": 0.2, "dimensions_of_bonding": 3, "is_polar": false, "nearest_neighbours_Å": {"Re–F": 1.89, "Li–F": 2.01}, "neighbours": {"Li": "6 F at 2.01 Å [LiF₆ octahedron]", "Re": "6 F at 1.89 Å [ReF₆ octahedron]", "F": "1 Re at 1.89 Å and 1 Li at 2.01 Å"}, "shortest_distances_of_other_pairs_Å": {"Li–Re": 3.71}, "lowest_mixture_of_other_formulas": [{"formula": "Li2ReF6", "space_group": "P4_2/mnm", "share_of_atoms": 0.562, "formation_energy_eV_per_atom": -2.754, "structure_is_from": "OQMD"}, {"formula": "ReF6", "space_group": "Pnma", "share_of_atoms": 0.438, "formation_energy_eV_per_atom": -2.344, "structure_is_from": "the Materials Project"}], "energy_above_that_mixture_meV_per_atom": -28}, "notes_on_the_results": {"notes": ["DFT reaches this structure both by itself and after a learned potential has taken the relaxation's first steps. No distortion of lower symmetry was looked for, except any that an order of spins or orbitals brings, so the crystal may be unstable against one.", "Through its 6 F, Li shares corners with 6 Re. Through its 6 F, Re shares corners with 6 Li.", "The magnetic order is undecided, since the lowest states are too close to rank with confidence.", "The band gap is indirect, from a point near k = (0.26, 0.01, 1.38) to Γ. Both edges of the gap belong to the majority spin. The least direct gap within one spin lies at a point near k = (0.3, 0, 0.21). Here k is in the reciprocal axes of the conventional cell.", "Without a U, the gap in r²SCAN of a compound with moments on an open d shell can be several times too narrow."]}, "run_times": {"relaxation_and_ground_state": ["r²SCAN single point, 9 runs: from 4 s (8 atoms, 98 k-points, spin-polarised) to 23 s (8 atoms, 8×8×8 k-mesh, spin-polarised) on 4 vCPUs, summing to 94 s.", "r²SCAN single point, 6 runs (16 atoms, spin-polarised): from 4 s (108 k-points, light settings) to 16 s (256 k-points) on 16 vCPUs (AMD EPYC), summing to 51 s.", "r²SCAN relaxation, 3 runs (spin-polarised): from 7 s (16 atoms, 108 k-points, 2 steps) to 22 s (16 atoms, 96 k-points, 10 steps) on 16 vCPUs (AMD EPYC), summing to 37 s.", "r²SCAN relaxation, 2 runs (8 atoms, 98 k-points, spin-polarised): 9 s (2 steps) and 24 s (8 steps) on 4 vCPUs (Intel Xeon).", "r²SCAN single point with band energies, 2 runs (8 atoms, 8×8×8 k-mesh, spin-polarised): 4 s (bands at 44 k-points) and 9 s (bands at 247 k-points) on 16 vCPUs (AMD EPYC).", "r²SCAN single point with band energies (8 atoms, 5×5×5 k-mesh, bands at 16 k-points, spin-polarised): 9 s on 4 vCPUs (Intel Xeon).", "r²SCAN+SOC single point with band energies, 2 runs (8 atoms, 5×5×5 k-mesh): 3 s (with a search for the band edges over many further k-points) and 4 s (bands at 16 k-points) on 16 vCPUs (AMD EPYC).", "Together these used 38 vCPU-minutes."]}}